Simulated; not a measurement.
{"formula": "MgNi6Si4", "space_group": "P-6m2", "property": "plasma frequency and Fermi velocity", "method": {"name": "r²SCAN", "program": "The DFT code and BoltzTraP2 26.3.1", "known_error": "In our tests on 28 metals, its plasma frequencies missed the measured ones by 13% in the median and were mostly too high, most of all in the magnets Fe and FeSn, at 1.7 and 2.6 times the measured."}, "notes": ["BoltzTraP2 interpolated the bands from 2160 irreducible k-points. The sums over the Fermi surface are at 300 K, without spin–orbit coupling. The plasma frequency is Drude's, unscreened. All electrons are taken to have one mean free path λ, which isn't calculated. Correlations that make electrons heavier are left out."], "structure": {"cell": {"a": 6.597, "c": 3.512}, "sites": [["Mg", "1a", 0, 0, 0], ["Ni", "3j", 0.5349, 0.4651, 0], ["Ni", "3k", 0.202, 0.798, 0.5], ["Si", "1c", "1/3", "2/3", 0], ["Si", "3k", 0.8095, 0.1905, 0.5]], "relaxed_in": "r²SCAN", "starting_structure": "a calculated one from the Alexandria database"}, "values": {"plasma_frequency_eV": 3.92, "rms_fermi_velocity_1e5_m_per_s": 4.87, "resistivity_times_mean_free_path_1e-16_ohm_m2": 17.0, "lowest_plasma_frequency_eV": 3.66, "highest_plasma_frequency_eV": 4.41, "resistivity_times_mean_free_path_along_best_axis_1e-16_ohm_m2": 12.7, "resistivity_times_mean_free_path_along_worst_axis_1e-16_ohm_m2": 20.5}, "ground_state": {"method": "r²SCAN", "program": "dft", "energy_above_hull_meV_per_atom": 24, "magnetic_order": "none"}, "notes_on_the_results": {"notes": ["The plasma frequency is 3.66 eV in the ab plane and 4.41 along c, with a root mean square of 3.92. On their own k-mesh, these sums have 0.30 states per eV and atom at the Fermi level.", "The resistivity times λ is 20.5 × 10⁻¹⁶ Ω m² in the ab plane and 12.7 along c, with a harmonic mean of 17.0."]}, "run_times": {"this_property": ["r²SCAN single point with band energies (11 atoms, 396 k-points, bands at 56 k-points): 26 s on 4 vCPUs (AMD EPYC).", "r²SCAN single point with band energies, 9 runs (11 atoms, 396 k-points): from 13 s (bands at 140 k-points) to 44 s (bands at 1,080 k-points) on 16 vCPUs (AMD EPYC), summing to 4.0 min.", "BoltzTraP2, band interpolation and Boltzmann transport, 5 runs (11 atoms, 6 bands): from 5 s (56 irreducible k-points) to 60 s (2,160 irreducible k-points) on 4 vCPUs, summing to 91 s.", "Together these used 71 vCPU-minutes."]}}